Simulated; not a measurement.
{"formula": "NaZnHP2O7", "space_group": "P-1", "property": "band gap", "method": {"name": "HSE06, without phonons or spin–orbit coupling, but for the values that name the coupling", "program": "dft"}, "notes": ["HSE06's band edges were sought on its k-mesh, at points where the ground state's bands lie at or near their edges, and where its own levels pointed to a narrower gap. So a place that symmetry doesn't fix is usually taken from those bands, and is only rough.", "Coordinates of k are in the reciprocal axes of the conventional cell."], "values": {"band_gap_eV": 6.8, "gap_type": "indirect", "valence_top_at": "near k = (0.23, 0.54, 0.46)", "conduction_bottom_at": "Γ", "least_direct_gap_eV": 6.91, "least_direct_gap_at": "Γ", "band_gap_with_spin_orbit_eV": 6.8}, "structure": {"cell": {"a": 6.523, "b": 6.484, "c": 6.687, "alpha": 83.99, "beta": 66.47, "gamma": 87.5}, "sites": [["Na", "2i", 0.1885, 0.3411, 0.261], ["Zn", "2i", 0.2177, 0.8527, 0.8768], ["H", "2i", 0.0773, 0.7145, 0.2973], ["P", "2i", 0.2384, 0.3588, 0.7804], ["P", "2i", 0.3353, 0.8785, 0.3647], ["O", "2i", 0.1171, 0.4098, 0.6291], ["O", "2i", 0.1352, 0.1698, 0.9459], ["O", "2i", 0.1626, 0.8825, 0.5948], ["O", "2i", 0.2292, 0.7944, 0.2162], ["O", "2i", 0.2648, 0.5372, 0.8968], ["O", "2i", 0.452, 0.0794, 0.2522], ["O", "2i", 0.4851, 0.2906, 0.6223]], "relaxed_in": "r²SCAN", "starting_structure": "a calculated one from the Materials Project"}, "ground_state": {"method": "r²SCAN", "program": "dft", "energy_above_hull_meV_per_atom": 0, "band_gap_eV": 5.5, "magnetic_order": "none"}, "notes_on_the_results": {"notes": ["Spin–orbit coupling doesn't change the gap in r²SCAN on this structure, and so is taken not to change HSE06's."], "on_the_method": {"known_error": "In our tests on 19 crystals other than halides to which it gave over 6 eV, HSE06 missed the measured gap, mostly an edge of absorption, by 0.65 eV on average, and was usually too narrow."}}, "run_times": {"this_property": ["HSE06 single point with band energies (24 atoms, 3×3×3 k-mesh, bands at 8 k-points): 26 s on 16 vCPUs (AMD EPYC).", "r²SCAN+SOC single point with band energies (24 atoms, 48 k-points, with a search for the band edges over many further k-points): 33 s on 16 vCPUs (AMD EPYC).", "Together these used 16 vCPU-minutes.", "Of these, the runs added for a study of the band edges with spin–orbit coupling (methods run: r²SCAN+SOC) used 8.8 vCPU-minutes.", "A calculation may also rest on runs that weren't added for it."]}}